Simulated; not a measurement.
{"formula": "TbScGe", "space_group": "I4/mmm", "property": "magnetic moments under pressure", "method": {"name": "r²SCAN, from cells of slightly less and more volume with the shape and atoms relaxed, at 0 K", "program": "our DFT code", "known_error": "In our tests of r²SCAN on three strongly magnetic metals, the net moment's fall with pressure was within 12% of the measured one in two of them, but three times too small in YFe₂, and in 29 crystals whose d ln m/d ln V was 1 or more, another meta-GGA found no magnetic order in half, and typically differed by a factor of two in the rest; none of those tests used our PAW files with 4f in the core."}, "notes": ["Those differ slightly, which adds to the error of any difference between the runs, and can by itself fail a check.", "The remaining notes are on the crystal's structure and ground state.", "Tb is calculated as trivalent, with its 4f electrons held in the core, so their moment and levels are left out. Its PAW file is pslibrary's, regenerated with an added f projector that was set by agreement with VASP.", "r²SCAN can give a metal moments that are too large, or that the real one lacks, and can choose the wrong order."], "structure": {"cell": {"a": 4.238, "c": 15.565}, "sites": [["Tb", "4e", 0, 0, 0.1776], ["Sc", "4c", 0, 0.5, 0], ["Ge", "4e", 0, 0, 0.373]], "relaxed_in": "r²SCAN", "starting_structure": "a calculated one from the Materials Project"}, "values": {"log_moment_slope_with_log_volume": 0.04, "hydrostatic_bulk_modulus_GPa": 76.1}, "ground_state": {"method": "r²SCAN", "program": "our DFT code", "energy_above_hull_meV_per_atom": 0, "magnetic_order_without_4f_moments": "ferromagnetic"}, "notes_on_the_results": {"notes": ["With 2% less and more volume (steps of 0.02 in ln V), and the shape and atoms relaxed, in the same magnetic order, the pressure changes by +1.58 and −1.46 GPa, which is a bulk modulus of 76.1 GPa. Each 1% of volume changes a by 0.37% and c by 0.26%.", "The integral of the spin density's size, which is 0.35 μB per atom, changes by −0.10% when squeezed and by +0.05% when stretched, so d ln m/d ln V is 0.04. The net moment changes by +0.004 and −0.004 μB per formula unit."]}, "run_times": {"this_property": ["Our DFT code, r²SCAN relaxation in a fixed cell, 4 runs (6 atoms, 800 k-points, spin-polarised): from 15 s (2 steps) to 21 s (4 steps) on 16 vCPUs (AMD EPYC), summing to 69 s.", "Our DFT code, r²SCAN relaxation in a fixed cell (6 atoms, 800 k-points, spin-polarised, 3 steps): 59 s on 16 vCPUs (AMD EPYC).", "Together these used 34 vCPU-minutes."]}}